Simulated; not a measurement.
{"material": "amorphous SiO₂/largely crystalline HfO₂ with an oxide layer of 50% Ce and 50% Yb, at 3.6×10¹⁴ cations/cm²", "family": "thinner and thicker dipole layers between amorphous silica and largely crystalline hafnia", "design": {"dopant": "Ce", "codopant": "Yb", "share": 50, "cations": 4}, "added_cations_1e14_per_cm2": {"Ce": 1.81, "Yb": 1.81}, "method": "Learned potentials made this structure. NEP89 quenched the two films, and PET-MAD relaxed them, and then, with every mass set to 25 u, melted the middle of the stack at 5000 K, held it at 3200 K for 4.5 ps, cooled it to 1400 K in 9 ps and then to 100 K, and relaxed it. r²SCAN in VASP at 420 eV (PAW, Γ point, dipole correction) then relaxed it for up to 12 steps, towards 0.12 eV/Å. Atoms tagged 0 stayed where the potentials put them, and those tagged 2 moved as one body. A threshold shift is the vacuum step of a blank, which is the same stack with a layer of HfO₂, less this stack's. The learned potential is poor for open 4f shells, so it melted Lu in place of Yb, and only the DFT relaxation tells the two apart. There Yb is trivalent, with its 4f electrons held in the core, so their levels are left out of the gap. Our DFT code has no PAW file of Eu, Gd or Yb with 4f in the core, so VASP calculated these cells. The undoped ones are our DFT code's. The blank's layer has as many cations as this one. What HSE06 adds to the blank is taken from a blank with eight. No cell was tested for whether bonds still join the silica to the hafnia.", "check_against_measurements": "At this dose the method failed its check. With La, Al and Y, mean shifts from the blank were 0.165 V off, where predicting no shift gives 0.166, though the three came out in the measured order. From the stack with no layer, which wasn't the check's zero, they were 0.05 V off. The measured values were interpolated or scaled from other doses, and the other elements and quantities are unchecked at this one. No measured shift was compared for Ce. No measured shift was compared for Yb.", "limits": "There is no silicon channel, gate metal or fixed charge, and the layer was put at the interface by hand. The potentials have no explicit long-range electrostatics. PET-MAD's energies favour large dipoles more than r²SCAN's do, so it probably exaggerates differences between layers. The slab's free faces can set its gap. The melt's height is fixed by an assumed volume for each oxide, which the added thickness mostly repeats.", "note": "This is one small glass. Its step scatters from glass to glass by 0.6 to 1.2 V, depending on the layer, so only the mean of many is a prediction. A state's shares are of its weight inside VASP's PAW spheres, and another division would give other shares.", "zero_of_the_shifts": "The blank only adds HfO₂ to HfO₂, which should shift nothing, yet its vacuum step lies 0.21 ± 0.05 V from that of the stack with no layer, for an unknown cause. So the zero of these shifts is unsure by about that much, and those from the blank were mostly more negative than the measured ones.", "threshold_shift_of_all_cells_V": {"mean": -0.228, "standard_error": 0.074, "cells": 122, "mean_from_the_stack_with_no_layer": -0.015}, "r2SCAN": {"vacuum_step_hafnia_less_silica_eV": -0.368, "slab_gap_eV": 0.282, "highest_filled_state_shares": {"O": 0.95, "Si": 0.0, "Hf": 0.05, "Yb": 0.0, "Ce": 0.0}, "lowest_empty_state_shares": {"O": 0.01, "Si": 0.0, "Hf": 0.0, "Yb": 0.0, "Ce": 0.99}, "threshold_shift_V": 0.077, "largest_force_left_eV_per_angstrom": 0.079, "dopants": {"Ce": {"effective_coordination_number": 3.64, "oxygen_bond_angstrom": 2.178, "share_of_its_oxygens_on_Si": 0.56, "share_of_its_oxygens_on_Hf": 0.56}, "Yb": {"effective_coordination_number": 5.25, "oxygen_bond_angstrom": 2.201, "share_of_its_oxygens_on_Si": 0.5, "share_of_its_oxygens_on_Hf": 0.7}}, "Si_O_Si_bridges": 40, "oxygens_on_one_Si": 17, "O_O_bonds": 0}, "structure_from_the_learned_potentials": {"cell_angstrom": [10.5, 10.5, 27.0], "elements": "O O O O Si O O Si O Si O Si O O O O O Si Si O O Si Si Si O Si O O O Si O O O Si Si O O O Si O Si O O Si O Si O O Si O O O O O Si O O O O O O Si O Si Si O O O Si O O Si O O Hf O O O O O Hf O Hf Hf O O O Hf Hf O Hf Hf O O Hf Hf O O O O O O O O O Hf O O Hf Hf O O O O O O O Hf O O O Hf Hf Hf O Hf Hf O O O Hf O O O Hf O O O Hf O Hf O Hf O Yb Yb Ce O O O O O Ce O O", "tags": "11101010110011101010101001111111010100000111000000000001100111001111000111221212221211212222211111112212122121221211212111211122221221122111212211111111111", "positions_angstrom": [[2.313, 5.808, 11.47], [7.844, 8.335, 9.424], [9.428, 1.61, 14.215], [5.884, 2.443, 5.283], [1.21, 2.074, 11.456], [0.564, 1.267, 5.198], [8.006, 4.403, 10.926], [8.22, 1.629, 8.083], [9.025, 6.096, 9.076], [2.794, 6.058, 9.934], [4.979, 0.571, 7.049], [3.121, 4.092, 7.466], [7.717, 2.153, 12.188], [10.481, 9.019, 9.529], [2.965, 10.32, 13.567], [8.508, 2.124, 5.044], [10.35, 2.894, 12.011], [9.2, 8.319, 5.661], [1.292, 8.346, 8.8], [8.0, 7.351, 5.055], [5.653, 0.645, 9.755], [5.835, 0.018, 8.302], [6.683, 10.169, 15.294], [1.862, 1.843, 8.561], [3.276, 1.653, 5.415], [4.127, 8.093, 8.727], [8.228, 2.113, 9.617], [3.144, 4.835, 8.936], [0.68, 6.559, 13.432], [2.058, 6.946, 12.682], [8.343, 9.998, 11.271], [1.424, 6.79, 9.354], [7.012, 6.582, 7.332], [9.049, 8.826, 10.435], [3.934, 6.487, 5.953], [2.792, 8.991, 9.073], [9.583, 1.3, 7.28], [5.411, 6.386, 5.259], [4.66, 1.943, 6.233], [0.157, 7.94, 5.011], [6.974, 6.236, 5.73], [1.12, 0.488, 11.787], [3.356, 1.798, 9.44], [9.09, 2.694, 13.1], [1.915, 0.639, 7.469], [9.534, 1.0, 5.677], [1.792, 3.168, 7.598], [2.84, 7.321, 5.094], [8.152, 7.243, 8.292], [7.395, 0.229, 7.895], [2.162, 9.77, 5.208], [4.149, 7.168, 7.395], [7.429, 4.682, 5.412], [3.195, 5.057, 6.178], [1.643, 8.293, 5.591], [4.877, 1.261, 11.955], [4.108, 7.019, 9.952], [9.048, 9.944, 5.409], [7.467, 2.858, 7.325], [5.654, 0.43, 14.217], [5.753, 3.073, 10.426], [7.369, 2.941, 10.746], [4.41, 3.12, 7.322], [1.981, 0.748, 5.824], [4.675, 1.782, 10.424], [0.862, 2.056, 9.803], [5.434, 8.981, 8.523], [2.571, 2.742, 11.968], [7.337, 3.072, 5.717], [9.196, 7.953, 7.263], [1.437, 8.235, 7.188], [1.631, 9.854, 12.817], [6.027, 8.598, 15.47], [1.418, 0.986, 15.58], [2.21, 0.377, 21.561], [0.457, 6.775, 21.985], [6.13, 3.268, 15.759], [2.213, 9.624, 19.977], [5.787, 8.552, 12.432], [5.71, 9.631, 19.973], [9.209, 0.378, 21.559], [5.71, 7.104, 20.174], [8.433, 0.309, 18.236], [5.71, 0.381, 21.557], [7.775, 9.778, 13.973], [9.388, 7.598, 11.487], [5.71, 1.854, 20.167], [5.626, 7.113, 13.812], [7.461, 8.218, 20.457], [7.46, 4.335, 21.93], [5.71, 5.63, 21.562], [0.461, 2.963, 20.459], [3.961, 4.334, 21.933], [0.734, 3.011, 18.323], [10.062, 0.171, 15.402], [2.169, 2.098, 17.163], [10.15, 0.503, 17.452], [3.925, 2.706, 18.264], [10.06, 5.644, 17.256], [2.191, 4.209, 16.554], [0.46, 4.333, 21.93], [9.21, 7.099, 20.164], [3.785, 2.034, 15.712], [7.463, 6.778, 21.984], [7.594, 8.661, 18.217], [7.461, 2.967, 20.456], [2.21, 7.096, 20.171], [4.187, 8.119, 18.335], [3.959, 8.216, 20.461], [9.214, 7.397, 17.426], [7.46, 9.585, 21.932], [0.458, 9.583, 21.927], [9.62, 8.468, 15.843], [2.21, 1.846, 20.169], [7.347, 2.008, 18.269], [2.868, 8.614, 15.854], [3.958, 6.776, 21.989], [5.896, 7.663, 17.254], [9.211, 1.849, 20.169], [7.576, 6.818, 14.101], [3.09, 4.41, 14.27], [1.212, 4.994, 18.048], [3.959, 2.967, 20.459], [3.581, 10.497, 15.431], [3.366, 6.951, 13.679], [2.34, 8.714, 17.768], [2.21, 5.627, 21.562], [5.709, 4.382, 19.975], [3.959, 1.526, 21.985], [3.961, 9.584, 21.934], [2.99, 6.005, 15.545], [7.459, 1.528, 21.982], [9.208, 9.627, 19.974], [0.401, 8.222, 18.36], [5.544, 2.128, 17.215], [9.211, 4.376, 19.973], [0.46, 1.524, 21.988], [2.25, 6.592, 17.324], [6.585, 10.335, 12.378], [2.856, 0.168, 17.475], [9.21, 5.629, 21.556], [7.402, 6.381, 16.97], [0.461, 8.212, 20.456], [2.212, 4.375, 19.978], [7.328, 4.871, 15.081], [9.376, 7.91, 13.722], [9.788, 5.454, 10.93], [5.524, 0.186, 16.605], [1.92, 8.439, 12.023], [5.688, 5.08, 13.587], [8.761, 4.12, 13.735], [4.887, 6.372, 15.917], [4.345, 3.079, 13.648], [7.966, 0.166, 16.234], [0.357, 9.566, 13.807]]}, "structure_after_r2SCAN": {"cell_angstrom": [10.5, 10.5, 27.0], "elements": "O O O O Si O O Si O Si O Si O O O O O Si Si O O Si Si Si O Si O O O Si O O O Si Si O O O Si O Si O O Si O Si O O Si O O O O O Si O O O O O O Si O Si Si O O O Si O O Si O O Hf O O O O O Hf O Hf Hf O O O Hf Hf O Hf Hf O O Hf Hf O O O O O O O O O Hf O O Hf Hf O O O O O O O Hf O O O Hf Hf Hf O Hf Hf O O O Hf O O O Hf O O O Hf O Hf O Hf O Yb Yb Ce O O O O O Ce O O", "tags": "11101010110011101010101001111111010100000111000000000001100111001111000111221212221211212222211111112212122121221211212111211122221221122111212211111111111", "positions_angstrom": [[2.185, 5.717, 11.368], [7.791, 8.352, 9.374], [9.167, 1.518, 14.107], [5.884, 2.443, 5.283], [1.024, 2.001, 11.41], [0.564, 1.267, 5.198], [7.924, 4.427, 10.866], [8.22, 1.629, 8.083], [9.022, 6.102, 9.102], [2.74, 6.048, 9.88], [4.979, 0.571, 7.049], [3.121, 4.092, 7.466], [7.544, 2.159, 12.108], [10.434, 9.028, 9.506], [2.766, 10.205, 13.421], [8.508, 2.124, 5.044], [10.165, 2.837, 11.938], [9.2, 8.319, 5.661], [1.264, 8.363, 8.793], [8.0, 7.351, 5.055], [5.642, 0.623, 9.769], [5.835, 0.018, 8.302], [6.468, 10.015, 15.131], [1.862, 1.843, 8.561], [3.276, 1.653, 5.415], [4.099, 8.097, 8.728], [8.209, 2.132, 9.606], [3.137, 4.827, 8.919], [0.41, 6.416, 13.136], [1.854, 6.865, 12.537], [8.255, 9.994, 11.229], [1.389, 6.796, 9.297], [7.012, 6.582, 7.332], [8.989, 8.852, 10.381], [3.934, 6.487, 5.953], [2.765, 9.004, 9.076], [9.583, 1.3, 7.28], [5.411, 6.386, 5.259], [4.66, 1.943, 6.233], [0.157, 7.94, 5.011], [6.974, 6.236, 5.73], [0.887, 0.415, 11.706], [3.324, 1.799, 9.413], [8.902, 2.646, 13.03], [1.915, 0.639, 7.469], [9.534, 1.0, 5.677], [1.792, 3.168, 7.598], [2.84, 7.321, 5.094], [8.152, 7.243, 8.292], [7.395, 0.229, 7.895], [2.162, 9.77, 5.208], [4.149, 7.168, 7.395], [7.429, 4.682, 5.412], [3.195, 5.057, 6.178], [1.643, 8.293, 5.591], [4.754, 1.292, 11.894], [4.049, 7.011, 9.95], [9.048, 9.944, 5.409], [7.467, 2.858, 7.325], [5.494, 0.303, 14.044], [5.69, 3.079, 10.29], [7.282, 2.958, 10.676], [4.41, 3.12, 7.322], [1.981, 0.748, 5.824], [4.641, 1.788, 10.364], [0.797, 2.031, 9.749], [5.4, 8.99, 8.523], [2.37, 2.66, 11.945], [7.337, 3.072, 5.717], [9.196, 7.953, 7.263], [1.437, 8.235, 7.188], [1.411, 9.758, 12.705], [5.767, 8.461, 15.281], [1.108, 0.923, 15.375], [1.909, 0.159, 21.278], [0.157, 6.558, 21.702], [5.844, 3.157, 15.551], [1.912, 9.406, 19.694], [5.604, 8.497, 12.26], [5.41, 9.413, 19.69], [8.908, 0.16, 21.276], [5.41, 6.886, 19.891], [8.184, 0.151, 18.044], [5.409, 0.163, 21.274], [7.589, 9.619, 13.821], [9.246, 7.565, 11.39], [5.409, 1.636, 19.884], [5.384, 7.021, 13.616], [7.16, 8.0, 20.174], [7.16, 4.117, 21.647], [5.409, 5.412, 21.279], [0.161, 2.745, 20.176], [3.66, 4.116, 21.651], [0.431, 2.839, 18.05], [9.816, 0.054, 15.248], [1.9, 1.956, 16.943], [9.909, 0.293, 17.288], [3.651, 2.509, 18.028], [9.778, 5.476, 16.991], [1.992, 4.055, 16.39], [0.159, 4.115, 21.647], [8.91, 6.881, 19.881], [3.549, 1.85, 15.507], [7.162, 6.56, 21.701], [7.303, 8.484, 17.968], [7.16, 2.75, 20.173], [1.909, 6.878, 19.888], [3.87, 7.945, 18.07], [3.658, 7.998, 20.178], [8.928, 7.205, 17.232], [7.16, 9.367, 21.649], [0.158, 9.365, 21.645], [9.339, 8.311, 15.676], [1.909, 1.628, 19.886], [7.075, 1.846, 18.029], [2.6, 8.442, 15.634], [3.657, 6.558, 21.706], [5.615, 7.517, 17.081], [8.91, 1.631, 19.886], [7.316, 6.701, 13.911], [2.792, 4.384, 14.093], [0.923, 4.818, 17.807], [3.659, 2.749, 20.176], [3.391, 10.306, 15.282], [3.14, 6.901, 13.537], [2.022, 8.556, 17.54], [1.909, 5.409, 21.279], [5.409, 4.164, 19.692], [3.659, 1.308, 21.702], [3.661, 9.367, 21.651], [2.765, 5.914, 15.392], [7.158, 1.31, 21.7], [8.907, 9.409, 19.691], [0.098, 8.038, 18.114], [5.282, 1.989, 17.006], [8.91, 4.158, 19.69], [0.159, 1.306, 21.705], [1.915, 6.453, 17.11], [6.405, 10.264, 12.24], [2.58, -0.006, 17.21], [8.909, 5.411, 21.273], [7.113, 6.215, 16.773], [0.16, 7.995, 20.173], [1.912, 4.157, 19.695], [7.062, 4.786, 14.953], [9.057, 7.867, 13.606], [9.71, 5.453, 10.99], [5.288, 0.036, 16.423], [1.698, 8.355, 11.879], [5.422, 4.995, 13.416], [8.596, 4.087, 13.649], [4.659, 6.254, 15.721], [4.099, 3.015, 13.564], [7.733, 0.026, 16.06], [0.14, 9.435, 13.687]]}, "run_times": ["melt and quench of 2 cells with the learned potential PET-MAD, 64 runs (155 atoms): 1,972 to 4,486 s each on 4 vCPUs (AMD EPYC, Intel Xeon).", "r²SCAN relaxation in VASP, 128 runs (155 atoms): 1,279 to 12,850 s each on 16 vCPUs (AMD EPYC, Intel Xeon).", "HSE06 single point in VASP, 4 runs (155 atoms): 1,274 to 2,523 s each on 16 vCPUs (AMD EPYC, Intel Xeon)."]}